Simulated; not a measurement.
{"material": "ErSi on 4H-SiC(0001)", "family": "contacts to silicon carbide", "design": {"semiconductor": "4H-SiC", "face": "(0001)", "contact": "ErSi"}, "name": "ErSi on 4H-SiC(0001)", "semiconductor": "4H-SiC", "semiconductor_face": "(0001)", "contact": "ErSi", "contact_structure": "CrB type", "contact_space_group": "Cmcm", "spin": "none, so any magnetic order is left out", "terminating_element": null, "segregated_element": null, "method": "Periodic cells of alternating semiconductor and contact, each with two interfaces and its own orientation of the contact, which takes the strain. The learned potential PET-MAD chose each cell's endings and arrangement. Our DFT code then relaxed all but the semiconductor's middle in r²SCAN (PAW, 480 eV). A barrier joins r²SCAN's Fermi level to the bulk's HSE06 band edges through the electrostatic potential in that middle, with spin–orbit coupling in the valence edge. It is the named face's, and the interface energy is the mean of that face's and the opposite one's. The interface energy is against the bulk semiconductor and the strained contact, whose strain energy is the learned potential's, at the chemical potentials given, which are in the middle of any range that is left free, and against the pure element for any added atoms. That with no reservoir has each cell at the potentials that favour it least, of those that the two crystals allow. A relaxation has settled once its forces are under 0.12 eV/Å and the next step promises under 0.03 eV, or once they are under 0.35 eV/Å and two steps have gained under 0.03 eV.", "check_against_measurements": {"summary": "This method failed its comparison with measurements on such contacts. Against 8 published barriers of cleanly laid or reacted contacts on bare 6H-SiC, it was 0.39 eV off (root mean square), and 0.18 eV too high on average. Seven more, on oxygen-covered 3C-SiC, were 0.71 eV too low. Over all 15, the difference between two contacts was 0.51 eV off, which is worse than the 0.41 eV of predicting none, and had the right sign in only 12 of 23 pairs that differ by 0.2 eV or more. Most compounds, and interface energies, are unchecked. The calculated gaps are 0.11 to 0.14 eV under the measured ones in Hara's thesis (Kyoto University). So these values are this method's, and aren't known to be a real contact's.", "properties": {}}, "known_limit": "Where our DFT code holds a lanthanide's 4f shell in the core, it uses pslibrary's PAW files with an added f projector. That projector was set by agreement with VASP, so a repeat in VASP isn't wholly independent.", "notes": ["with one cell, the barrier is that of the arrangement found, and another search could give a different one", "on this polar face the barrier is rough, as the potential's slope in the semiconductor's middle is followed in a straight line to the face", "the 4f electrons of Er are held in the core, as for a trivalent atom", "every interface is clean and at 0 K; the search lets the outer 3 to 4 Å of each crystal mix, which for a reactive metal can take up most or all of the contact, as that may be only 11 Å thick", "the search is short and can miss the lowest arrangement, and the barriers have no image lowering or band bending", "the k-mesh is shifted to leave out the zone's centre, so states at a band's very edge aren't sampled; a negative barrier means that the Fermi level lies in the band, and its size is rough", "VASP supplied the band edges' small steps from the k-mesh to the true extrema, and the spin–orbit shift", "the learned potential was given Y in place of Er", "the search could add or remove outer atoms, so the element that meets the contact needn't be the one that usually ends this face"], "electron_barrier_eV": 1.09, "hole_barrier_eV": 2.04, "hse06_band_gap_eV": 3.14, "interface_energy_J_per_m2": 2.01, "interface_energy_with_no_reservoir_J_per_m2": 2.18, "values_are": "means over the cells", "cells_without_a_result": 0, "barrier_standard_error_eV": 0.27, "barrier_standard_error_is": "from the 0.27 eV by which such a contact's cells usually scatter", "chemical_potentials_against_the_elements_eV": {"Si": -0.36, "C": -0.36, "Er": -1.45}, "cells": [{"contact_face": "(001)", "contact_strains_percent": [2.5, -2.8], "area_angstrom2": 65.5, "formula": "C72Er21Si97", "electron_barrier_eV": 1.09, "hole_barrier_eV": 2.04, "interface_energy_J_per_m2": 2.01, "rough_electron_barrier_at_the_opposite_face_eV": 2.06, "k_mesh": [4, 4, 1], "largest_force_eV_per_angstrom": 0.081, "relaxation_settled": true, "thickest_mixed_layer_angstrom": 0.0, "contact_atoms": 42, "contact_atoms_over_3.6_angstrom_from_the_semiconductors": 26, "structure_from_the_learned_potential": {"lattice_angstrom": [[-1.538, 7.991, 0.0], [-7.689, -2.664, 0.0], [-1.838, -3.07, 37.895]], "species": ["Er", "Er", "Si", "Si", "Si", "Er", "Si", "Er", "Er", "Er", "Si", "Si", "Si", "Si", "C", "C", "C", "C", "C", "C", "C", "C", "Si", "Si", "Si", "Si", "Si", "Si", "Si", "Si", "C", "C", "C", "C", "C", "C", "C", "C", "Si", "Si", "Si", "Si", "Si", "Si", "Si", "Si", "C", "C", "C", "C", "C", "C", "C", "C", "Si", "Si", "Si", "Si", "Si", "Si", "Si", "Si", "C", "C", "C", "C", "C", "C", "C", "C", "Si", "Si", "Si", "Si", "Si", "Si", "Si", "Si", "C", "C", "C", "C", "C", "C", "C", "C", "Si", "Si", "Si", "Si", "Si", "Si", "Si", "Si", "C", "C", "C", "C", "C", "C", "C", "C", "Si", "Si", "Si", "Si", "Si", "Si", "Si", "Si", "C", "C", "C", "C", "C", "C", "C", "C", "Si", "Si", "Si", "Si", "Si", "Si", "Si", "Si", "C", "C", "C", "C", "C", "C", "C", "C", "Si", "Si", "Si", "Si", "Si", "Si", "Si", "Si", "C", "C", "C", "C", "C", "C", "C", "C", "Si", "Si", "Si", "Si", "Si", "Si", "Si", "Si", "Si", "Si", "Er", "Er", "Si", "Si", "Er", "Si", "Si", "Si", "Er", "Si", "Er", "Er", "Er", "Er", "Er", "Si", "Si", "Si", "Si", "Si", "Si", "Er", "Er", "Er", "Er", "Er", "Er", "Si", "Si", "Si"], "cartesian_positions_angstrom": [[-5.597, 0.344, -14.98], [-1.57, 7.327, -14.98], [-4.562, 6.805, -14.978], [-6.648, 3.195, -14.974], [-1.025, 2.357, -14.942], [-3.648, 3.872, -14.711], [-7.325, -1.105, -13.249], [-6.21, 5.349, -12.847], [-2.525, 0.83, -12.55], [-8.145, 1.754, -12.545], [-3.191, 5.678, -12.363], [-4.976, 2.576, -12.362], [-5.658, 0.163, -12.137], [-1.438, 7.471, -12.136], [-1.553, 2.668, -10.48], [-3.081, 5.352, -10.432], [-4.641, 2.649, -10.432], [-6.17, 5.332, -10.407], [-3.075, 0.026, -10.35], [-7.716, 2.643, -10.35], [-6.125, 0.014, -10.336], [-1.542, 7.954, -10.336], [-4.649, 4.455, -9.847], [-7.72, -0.874, -9.844], [-3.072, 1.796, -9.781], [-1.558, 4.419, -9.78], [-4.57, -0.912, -9.772], [-7.651, 4.406, -9.771], [-6.185, 1.802, -9.742], [-3.119, 7.112, -9.742], [-7.691, -0.89, -7.916], [-4.609, 4.434, -7.908], [-1.552, 4.433, -7.872], [-3.079, 1.787, -7.872], [-4.611, -0.893, -7.862], [-7.686, 4.435, -7.861], [-6.148, 1.776, -7.856], [-3.078, 7.095, -7.856], [-6.154, -1.777, -7.259], [-1.536, 0.892, -7.26], [-7.695, 0.88, -7.26], [-3.084, 3.553, -7.248], [-4.617, 6.204, -7.247], [-4.609, 0.882, -7.247], [-6.146, 3.556, -7.247], [-1.533, 6.21, -7.246], [-1.537, 0.889, -5.354], [-3.079, 3.552, -5.346], [-6.156, -1.774, -5.351], [-7.691, 0.885, -5.354], [-1.536, 6.213, -5.345], [-4.614, 6.21, -5.346], [-4.612, 0.886, -5.345], [-6.148, 3.553, -5.346], [-7.69, -0.889, -4.73], [-1.538, 4.438, -4.73], [-4.615, -0.89, -4.731], [-6.151, 1.774, -4.732], [-7.689, 4.44, -4.731], [-3.075, 7.102, -4.732], [-3.076, 1.776, -4.73], [-4.613, 4.438, -4.725], [-7.69, -0.888, -2.836], [-1.538, 4.44, -2.836], [-4.614, -0.888, -2.836], [-6.152, 1.776, -2.836], [-7.69, 4.44, -2.836], [-3.076, 7.103, -2.836], [-3.076, 1.776, -2.836], [-4.614, 4.44, -2.836], [-6.152, 0.0, -2.205], [-7.69, 2.664, -2.205], [-3.076, 0.0, -2.205], [-4.614, 2.664, -2.205], [-6.152, 5.327, -2.205], [0.0, 0.0, -2.205], [-1.538, 2.664, -2.205], [-3.076, 5.327, -2.205], [-6.152, 0.0, -0.312], [-7.69, 2.664, -0.312], [-3.076, 0.0, -0.312], [-4.614, 2.664, -0.312], [-6.152, 5.327, -0.312], [0.0, 0.0, -0.312], [-1.538, 2.664, -0.312], [-3.076, 5.327, -0.312], [-7.69, -0.888, 0.312], [-1.538, 4.44, 0.312], [-4.614, -0.888, 0.312], [-6.152, 1.776, 0.312], [-7.69, 4.44, 0.312], [-3.076, 7.103, 0.312], [-3.076, 1.776, 0.312], [-4.614, 4.44, 0.312], [-7.69, -0.888, 2.199], [-1.538, 4.44, 2.199], [-4.614, -0.888, 2.199], [-6.152, 1.776, 2.199], [-7.69, 4.44, 2.199], [-3.076, 7.103, 2.199], [-3.076, 1.776, 2.199], [-4.614, 4.44, 2.199], [-1.538, 0.888, 2.83], [-3.076, 3.552, 2.83], [-6.152, -1.776, 2.83], [-7.69, 0.888, 2.83], [-1.538, 6.215, 2.83], [-4.614, 6.215, 2.83], [-4.614, 0.888, 2.83], [-6.152, 3.552, 2.83], [-1.541, 0.892, 4.717], [-3.075, 3.557, 4.732], [-6.149, -1.782, 4.737], [-7.688, 0.884, 4.727], [-1.53, 6.219, 4.737], [-4.608, 6.219, 4.727], [-4.616, 0.887, 4.732], [-6.154, 3.555, 4.733], [-7.695, -0.897, 5.34], [-1.529, 4.44, 5.347], [-4.608, -0.893, 5.348], [-6.157, 1.779, 5.345], [-7.686, 4.439, 5.374], [-3.069, 7.115, 5.34], [-3.076, 1.778, 5.339], [-4.618, 4.446, 5.344], [-3.074, 1.778, 7.229], [-3.066, 7.127, 7.229], [-7.703, -0.904, 7.229], [-4.618, 4.451, 7.24], [-6.161, 1.778, 7.241], [-1.524, 4.442, 7.247], [-4.606, -0.897, 7.247], [-7.684, 4.439, 7.305], [-3.068, 5.353, 7.812], [-6.167, -0.016, 7.813], [-4.61, 2.665, 7.837], [-1.538, 2.659, 7.864], [-3.069, 0.008, 7.864], [-6.145, 5.331, 7.915], [-7.687, 2.661, 7.916], [-9.228, 5.331, 7.916], [-3.06, 5.374, 9.664], [-6.183, -0.034, 9.665], [-4.609, 2.663, 9.721], [-1.544, 2.657, 9.768], [-3.071, 0.01, 9.769], [-9.22, 5.325, 9.867], [-6.131, 5.326, 9.9], [-7.678, 2.649, 9.902], [-6.092, 1.709, 10.33], [-4.524, 4.425, 10.331], [-1.61, 4.429, 10.36], [-4.639, -0.82, 10.362], [-3.096, 1.788, 10.427], [-3.092, 7.095, 10.432], [-7.689, -0.865, 10.434], [-7.685, 4.441, 10.584], [-5.309, 0.756, 12.351], [-3.308, 4.231, 12.356], [-7.998, 2.382, 12.956], [-6.055, 5.743, 12.96], [-2.97, 6.611, 12.948], [-7.204, -0.716, 12.955], [-2.527, 1.46, 13.266], [-5.133, 2.97, 13.439], [-0.764, 2.873, 15.088], [-2.869, -0.772, 15.1], [-9.057, 5.232, 15.088], [-6.488, 3.749, 15.186], [-5.473, 0.743, 15.215], [-3.378, 4.374, 15.22], [-6.048, 5.87, 17.107], [-2.456, 1.419, 17.052], [-8.108, 2.311, 17.101], [-7.15, -0.629, 17.095], [-5.097, 2.941, 17.134], [-3.017, 6.514, 17.101], [-0.801, 2.827, 19.035], [-6.436, 3.711, 19.05], [-2.837, -0.719, 19.054], [-3.424, 4.342, 19.05], [-9.054, 5.248, 19.057], [-5.477, 0.782, 19.048], [-6.042, 5.865, 21.001], [-2.459, 1.42, 21.0], [-8.095, 2.303, 21.026], [-7.123, -0.578, 21.038], [-5.106, 2.907, 21.033], [-3.026, 6.492, 20.996]]}, "structure_relaxed_in_r2scan": {"lattice_angstrom": [[-1.538, 7.991, 0.0], [-7.689, -2.664, 0.0], [-1.855, -3.064, 37.548]], "species": ["Er", "Er", "Si", "Si", "Si", "Er", "Si", "Er", "Er", "Er", "Si", "Si", "Si", "Si", "C", "C", "C", "C", "C", "C", "C", "C", "Si", "Si", "Si", "Si", "Si", "Si", "Si", "Si", "C", "C", "C", "C", "C", "C", "C", "C", "Si", "Si", "Si", "Si", "Si", "Si", "Si", "Si", "C", "C", "C", "C", "C", "C", "C", "C", "Si", "Si", "Si", "Si", "Si", "Si", "Si", "Si", "C", "C", "C", "C", "C", "C", "C", "C", "Si", "Si", "Si", "Si", "Si", "Si", "Si", "Si", "C", "C", "C", "C", "C", "C", "C", "C", "Si", "Si", "Si", "Si", "Si", "Si", "Si", "Si", "C", "C", "C", "C", "C", "C", "C", "C", "Si", "Si", "Si", "Si", "Si", "Si", "Si", "Si", "C", "C", "C", "C", "C", "C", "C", "C", "Si", "Si", "Si", "Si", "Si", "Si", "Si", "Si", "C", "C", "C", "C", "C", "C", "C", "C", "Si", "Si", "Si", "Si", "Si", "Si", "Si", "Si", "C", "C", "C", "C", "C", "C", "C", "C", "Si", "Si", "Si", "Si", "Si", "Si", "Si", "Si", "Si", "Si", "Er", "Er", "Si", "Si", "Er", "Si", "Si", "Si", "Er", "Si", "Er", "Er", "Er", "Er", "Er", "Si", "Si", "Si", "Si", "Si", "Si", "Er", "Er", "Er", "Er", "Er", "Er", "Si", "Si", "Si"], "cartesian_positions_angstrom": [[-5.566, 0.38, -14.824], [-1.583, 7.29, -14.821], [-4.569, 6.814, -14.761], [-6.643, 3.195, -14.79], [-1.032, 2.375, -14.84], [-3.654, 3.873, -14.624], [-7.285, -1.124, -13.208], [-6.232, 5.356, -12.775], [-2.427, 0.952, -12.467], [-8.154, 1.643, -12.485], [-3.092, 5.566, -12.389], [-4.857, 2.568, -12.379], [-5.621, 0.152, -12.103], [-1.411, 7.456, -12.103], [-1.55, 2.668, -10.496], [-3.096, 5.358, -10.443], [-4.647, 2.66, -10.434], [-6.177, 5.341, -10.389], [-3.079, 0.019, -10.365], [-7.71, 2.654, -10.364], [-6.126, 0.023, -10.324], [-1.547, 7.954, -10.324], [-4.658, 4.462, -9.838], [-7.716, -0.874, -9.83], [-3.077, 1.803, -9.775], [-1.562, 4.423, -9.783], [-4.576, -0.909, -9.752], [-7.654, 4.414, -9.752], [-6.182, 1.809, -9.742], [-3.122, 7.111, -9.744], [-7.694, -0.887, -7.911], [-4.611, 4.436, -7.907], [-1.556, 4.438, -7.883], [-3.083, 1.789, -7.878], [-4.614, -0.888, -7.857], [-7.691, 4.438, -7.857], [-6.151, 1.783, -7.858], [-3.083, 7.097, -7.86], [-6.157, -1.774, -7.255], [-1.54, 0.892, -7.259], [-7.697, 0.886, -7.261], [-3.088, 3.558, -7.25], [-4.62, 6.208, -7.245], [-4.616, 0.886, -7.246], [-6.15, 3.559, -7.245], [-1.539, 6.215, -7.247], [-1.54, 0.89, -5.356], [-3.08, 3.553, -5.349], [-6.158, -1.773, -5.351], [-7.694, 0.888, -5.357], [-1.539, 6.213, -5.347], [-4.616, 6.21, -5.346], [-4.613, 0.889, -5.347], [-6.149, 3.555, -5.347], [-7.692, -0.887, -4.731], [-1.54, 4.439, -4.73], [-4.617, -0.889, -4.731], [-6.152, 1.777, -4.732], [-7.691, 4.442, -4.731], [-3.078, 7.102, -4.732], [-3.077, 1.777, -4.73], [-4.614, 4.439, -4.725], [-7.69, -0.888, -2.836], [-1.538, 4.44, -2.836], [-4.614, -0.888, -2.836], [-6.152, 1.776, -2.836], [-7.69, 4.44, -2.836], [-3.076, 7.103, -2.836], [-3.076, 1.776, -2.836], [-4.614, 4.44, -2.836], [-6.152, 0.0, -2.205], [-7.69, 2.664, -2.205], [-3.076, 0.0, -2.205], [-4.614, 2.664, -2.205], [-6.152, 5.327, -2.205], [0.0, 0.0, -2.205], [-1.538, 2.664, -2.205], [-3.076, 5.327, -2.205], [-6.152, 0.0, -0.312], [-7.69, 2.664, -0.312], [-3.076, 0.0, -0.312], [-4.614, 2.664, -0.312], [-6.152, 5.327, -0.312], [0.0, 0.0, -0.312], [-1.538, 2.664, -0.312], [-3.076, 5.327, -0.312], [-7.69, -0.888, 0.312], [-1.538, 4.44, 0.312], [-4.614, -0.888, 0.312], [-6.152, 1.776, 0.312], [-7.69, 4.44, 0.312], [-3.076, 7.103, 0.312], [-3.076, 1.776, 0.312], [-4.614, 4.44, 0.312], [-7.69, -0.888, 2.199], [-1.538, 4.44, 2.199], [-4.614, -0.888, 2.199], [-6.152, 1.776, 2.199], [-7.69, 4.44, 2.199], [-3.076, 7.103, 2.199], [-3.076, 1.776, 2.199], [-4.614, 4.44, 2.199], [-1.538, 0.888, 2.83], [-3.076, 3.552, 2.83], [-6.152, -1.776, 2.83], [-7.69, 0.888, 2.83], [-1.538, 6.215, 2.83], [-4.614, 6.215, 2.83], [-4.614, 0.888, 2.83], [-6.152, 3.552, 2.83], [-1.542, 0.891, 4.717], [-3.077, 3.557, 4.735], [-6.152, -1.78, 4.738], [-7.691, 0.885, 4.729], [-1.534, 6.22, 4.738], [-4.611, 6.219, 4.729], [-4.618, 0.888, 4.735], [-6.158, 3.556, 4.735], [-7.698, -0.896, 5.344], [-1.532, 4.442, 5.354], [-4.612, -0.893, 5.353], [-6.16, 1.78, 5.349], [-7.69, 4.441, 5.379], [-3.072, 7.116, 5.344], [-3.077, 1.777, 5.345], [-4.621, 4.446, 5.35], [-3.077, 1.778, 7.234], [-3.07, 7.126, 7.232], [-7.705, -0.902, 7.232], [-4.621, 4.448, 7.244], [-6.161, 1.78, 7.243], [-1.53, 4.445, 7.254], [-4.613, -0.895, 7.252], [-7.69, 4.441, 7.314], [-3.075, 5.354, 7.826], [-6.173, -0.011, 7.824], [-4.612, 2.665, 7.852], [-1.541, 2.661, 7.872], [-3.074, 0.006, 7.87], [-6.146, 5.33, 7.925], [-7.686, 2.66, 7.925], [-9.235, 5.333, 7.928], [-3.073, 5.382, 9.678], [-6.195, -0.027, 9.674], [-4.61, 2.664, 9.727], [-1.544, 2.667, 9.771], [-3.081, 0.008, 9.769], [-9.238, 5.334, 9.886], [-6.133, 5.329, 9.911], [-7.679, 2.65, 9.91], [-6.088, 1.712, 10.359], [-4.525, 4.419, 10.362], [-1.616, 4.437, 10.376], [-4.65, -0.814, 10.373], [-3.093, 1.787, 10.452], [-3.111, 7.1, 10.439], [-7.699, -0.855, 10.439], [-7.698, 4.447, 10.62], [-5.24, 0.689, 12.368], [-3.215, 4.194, 12.371], [-7.966, 2.374, 12.931], [-6.04, 5.707, 12.93], [-2.964, 6.557, 12.98], [-7.155, -0.72, 12.973], [-2.525, 1.466, 13.274], [-5.146, 2.971, 13.388], [-0.723, 2.878, 15.014], [-2.862, -0.804, 15.016], [-9.042, 5.22, 15.033], [-6.499, 3.747, 15.148], [-5.467, 0.766, 15.147], [-3.405, 4.357, 15.154], [-6.027, 5.834, 17.028], [-2.427, 1.405, 16.921], [-8.08, 2.307, 17.034], [-7.112, -0.653, 17.01], [-5.08, 2.919, 17.065], [-2.972, 6.489, 17.014], [-0.832, 2.843, 18.886], [-6.442, 3.707, 18.942], [-2.859, -0.699, 18.898], [-3.424, 4.332, 18.928], [-9.053, 5.253, 18.925], [-5.473, 0.783, 18.942], [-6.009, 5.839, 20.849], [-2.42, 1.411, 20.835], [-8.093, 2.298, 20.886], [-7.091, -0.594, 20.857], [-5.093, 2.885, 20.876], [-3.015, 6.486, 20.81]]}}], "notes_on_the_results": {"notes": ["the search could add or remove atoms at the chemical potentials given, as if from a reservoir, and the interface energy includes what that gained; had the two crystals been their only source, with pure elements left over, the same cells would give 2.18 J/m², or less if those elements reacted in turn"]}, "run_times": ["structure search with the learned potential PET-MAD, 5 runs (124 to 190 atoms): 567 to 916 s each on 16 vCPUs (AMD EPYC).", "r²SCAN relaxation in our DFT code (190 atoms): 422 s on 16 vCPUs (Intel Xeon).", "r²SCAN single point in our DFT code (190 atoms): 430 s on 16 vCPUs (AMD EPYC)."]}